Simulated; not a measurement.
{"formula": "NaV2O4", "space_group": "P-1", "property": "sound speeds, the Debye temperature, and rough estimates of the thermal conductivity", "method": {"name": "Christoffel's equation for sound, starting from the crystal as relaxed in PBE", "program": "dft", "run_in": "PBE", "by_quantity": ["Debye temperature, longitudinal speed of sound, transverse speed of sound: PBE, from the elastic constants"], "in_general": "The elastic constants, from strained cells in the ground state's own method, give the speeds and the Debye temperature. Cahill's model gives the conductivity of a glass, and Slack's formula a rough one for the crystal, with no scattering calculated and the anharmonicity guessed from Poisson's ratio. In our test on 51 measured crystals, with r²SCAN's elastic constants, Slack's was typically off by a factor of 2.6, either way. The ground state's own program gives the stresses. Our own scripts fit the elastic constants to them, and apply the published formulas.", "caveats": ["The ground state's runs didn't search the filling of the open d or f shell, so a state of lower energy, perhaps with a gap, may have been missed."]}, "structure": {"cell": {"a": 4.97, "b": 5.725, "c": 6.067, "alpha": 103.6, "beta": 98.39, "gamma": 90.11}, "sites": [["Na", "2i", 0.2001, 0.2414, 0.493], ["V", "2i", 0.2392, 0.3805, 0.0064], ["V", "2i", 0.2463, 0.8622, 0.999], ["O", "2i", 0.0497, 0.0787, 0.8137], ["O", "2i", 0.0503, 0.572, 0.7994], ["O", "2i", 0.4404, 0.1646, 0.1749], ["O", "2i", 0.4553, 0.6658, 0.1815]], "relaxed_in": "PBE", "starting_structure": "a measured one from the Crystallography Open Database"}, "values": {"longitudinal_sound_speed_of_a_polycrystal_in_km/s": 5.86, "shear_sound_speed_of_a_polycrystal_in_km/s": 3.2, "Debye_mean_of_the_sound_speeds_in_km/s": 3.16, "highest_sound_speed_in_any_direction_in_km/s": 8.12, "lowest_sound_speed_in_any_direction_in_km/s": 1.46, "acoustic_impedance_of_a_polycrystal_in_MRayl": 22.1, "Debye_temperature_from_the_elastic_constants_in_K": 413, "least_lattice_thermal_conductivity_at_300_K_by_Cahill's_model_in_W/(m_K)": 1.12, "lattice_thermal_conductivity_at_300_K_by_Slack's_formula_in_W/(m_K)": null}, "notes_on_the_results": {"notes": ["Sound, from the elastic constants by the DFT code's PBE: in a polycrystal 5.86 km/s lengthwise and 3.20 in shear, from a bulk modulus of 78.0 GPa, a shear modulus of 38.8 GPa and a density of 3.78 g/cm³. Its acoustic impedance is 22.1 MRayl.", "The three waves' speeds in km/s are 7.70, 4.84 and 2.13 along a; 7.90, 4.87 and 1.46 along b; 5.25, 2.74 and 2.31 along c. Over all directions they range from 1.46 to 8.12.", "Debye temperature: 413 K, from a mean speed of 3.16 km/s, which is over the single crystal's directions and weights the slowest waves most.", "Cahill's model gives 1.12 W/(m K) at 300 K for the conductivity that its lattice would have as a glass, which is roughly the least that it could have.", "In PBE it is a metal, whose electrons carry and scatter heat, so Slack's estimate is left out."]}, "run_times": {"this_calculation": ["PBE relaxation in a fixed cell for the elastic constants, 13 runs (28 atoms, 392 k-points, spin-polarised): from 3.9 min (6 steps) to 21 min (8 steps) on 16 vCPUs, summing to 1.7 h."]}}